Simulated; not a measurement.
{"formula": "V3Ge", "space_group": "Pm-3n", "property": "phonon-limited electrical resistivity", "method": {"name": "An attempt at harmonic phonons and their coupling to each spin's electrons by linear response in PBEsol, without spin–orbit coupling", "program": "dft", "known_error": "It leaves out magnons and disorder of the spins, and in our tests it gave 0.24 to 0.79 times the measured resistivities of seven magnets that are ordered at 300 K, and Fe's current a polarisation of 21%, against 77% measured in a film (arXiv:2412.20531)."}, "notes": ["It's in PBEsol since the DFT code's linear response in r²SCAN doesn't take magnets."], "caution": "The crystal's structure or ground state is in some doubt; see the notes after the results.", "values": {"resistivity_300K_microohm_cm": null}, "structure": {"cell": {"a": 4.736}, "sites": [["V", "6c", 0.25, 0, 0.5], ["Ge", "2a", 0, 0, 0]], "relaxed_in": "r²SCAN", "starting_structure": "a measured one from the Crystallography Open Database"}, "ground_state": {"method": "r²SCAN", "program": "dft", "energy_above_hull_meV_per_atom": 0, "magnetic_order": "ferromagnetic", "kind_of_order_is_decided_in_this_method": false}, "notes_on_the_results": {"notes": ["No value is given. PBEsol loses its moments, so the response would be of another state than the ground state's. Either state may be the real one.", "The remaining notes are on the crystal's structure and ground state.", "The magnetic order is undecided, since the lowest states are too close to rank with confidence. DFT often gives a metal weak moments that the real one lacks, so this one's may not be real."]}, "run_times": {"this_property": ["PBEsol single point, 3 runs (8 atoms): from 7 s (864 k-points) to 12 s (864 k-points, spin-polarised) on 4 vCPUs (AMD EPYC), summing to 30 s.", "PBEsol relaxation (8 atoms, 500 k-points, 5 steps): 8 s on 4 vCPUs (AMD EPYC).", "Together these used 2.5 vCPU-minutes."]}}